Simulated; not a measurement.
{"formula": "Na2TlPuCl8", "space_group": "P2/m", "property": "band gap", "method": {"name": "HSE06, without phonons or spin–orbit coupling", "program": "dft", "known_error": "We have no test on such magnets, and in our tests on four magnetic dioxides of actinides HSE06 missed the measured gap by 0.3 eV on average."}, "notes": ["Whether the gap is direct is judged in the zone of the magnetic cell, which is twice as large as the crystal's primitive cell and folds its bands.", "Spin–orbit coupling, which is left out, may narrow this gap.", "In our tests on 202 insulators with thallium, it took 0.15 eV off the gap in the median, and up to 1.0.", "HSE06 with spin–orbit coupling isn't set up here for magnets.", "The remaining notes are on the crystal's structure and ground state.", "A partly filled 5f shell has several states in r²SCAN, and a calculation can end in one that is up to 0.1 eV per atom above the lowest, with another gap and another ranking of the magnetic orders.", "r²SCAN puts the filled 5f levels of plutonium too high and the empty ones too low, so the real gap may be much wider than r²SCAN's, as it was by 1.5 to 2 eV in our tests of three dioxides.", "r²SCAN+rVV10 can choose the wrong magnetic order, or give one to a crystal that really has none."], "caution": "The crystal's structure or ground state is in some doubt; see the notes after the results.", "values": {"band_gap_eV": 1.97, "gap_type": "direct", "least_direct_gap_eV": 1.97, "band_gap_with_spin_orbit_eV": null}, "structure": {"cell": {"a": 6.165, "b": 8.294, "c": 6.328, "beta": 92.69}, "sites": [["Na", "2i", 0, 0.2482, 0], ["Tl", "1g", 0.5, 0, 0.5], ["Pu", "1h", 0.5, 0.5, 0.5], ["Cl", "2m", 0.2562, 0, 0.1727], ["Cl", "2n", 0.2396, 0.5, 0.1548], ["Cl", "4o", 0.267, 0.2428, 0.654]], "relaxed_in": "r²SCAN+rVV10", "starting_structure": "a calculated one from the Alexandria database"}, "ground_state": {"method": "r²SCAN+rVV10", "program": "dft", "energy_above_hull_meV_per_atom": 50, "band_gap_eV": 0.22, "band_gap_with_spin_orbit_eV": 0.0, "magnetic_order": "antiferromagnetic", "kind_of_order_is_decided_in_this_method": false}, "notes_on_the_results": {"notes": ["The remaining notes are on the crystal's structure and ground state.", "The crystal's relaxation moved far from the starting structure.", "The ground state's moments on plutonium are the spins alone, without the orbital moments that spin–orbit coupling brings. The real moments on plutonium, and their order, may be quite different, or they may vanish.", "The magnetic order is undecided, since the lowest states are too close to rank with confidence."]}, "run_times": {"this_property": ["HSE06 single point with band energies, 2 runs (24 atoms, 12 k-points, bands at 5 k-points, spin-polarised): 6.6 to 7.6 min each on 32 vCPUs (Intel Xeon).", "PBEsol+U single point, 2 runs (24 atoms, 5 k-points, spin-polarised): 20 to 23 s each on 4 vCPUs (Intel Xeon).", "PBEsol+U search for the lowest filling of the orbitals (24 atoms, 5 k-points, spin-polarised, light settings): 84 s on 4 vCPUs (Intel Xeon).", "Together these used 7.7 vCPU-hours."]}}